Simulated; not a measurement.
{"formula": "CsBiNb2O7", "space_group": "Pmc2_1", "property": "elastic stiffness", "method": {"name": "r²SCAN, from the stresses under strains of about 1% with the atoms relaxed, at 0 K", "program": "dft", "known_error": "In our tests of r²SCAN on semiconductors and insulators without moments, the bulk modulus was typically 6% from the measured one (167 crystals), and the shear modulus 4%, mostly too high (57)."}, "notes": ["The constants are the independent ones, in Voigt's notation, with x along a and y in the plane of a and b.", "The first three moduli are a polycrystal's, as Hill's means of Reuss's and Voigt's bounds, and they give the sound speeds and the Debye temperature. The hydrostatic bulk modulus is a single crystal's, in the limit of zero pressure. The minimum conductivity is Cahill's estimate of what vibrations alone would carry in the same solid fully disordered, at high temperature, and isn't the crystal's.", "An elastically stable crystal can still have unstable vibrations.", "The values leave out spin–orbit coupling."], "structure": {"cell": {"a": 11.539, "b": 5.417, "c": 5.495}, "sites": [["Cs", "2a", 0, 0.2426, 0], ["Bi", "2b", 0.5, 0.223, 0.0585], ["Nb", "4c", 0.2932, 0.2543, 0.4933], ["O", "2b", 0.5, 0.1773, 0.4547], ["O", "4c", 0.1409, 0.2752, 0.4968], ["O", "4c", 0.3169, 0.0547, 0.1737], ["O", "4c", 0.3409, 0.4664, 0.7626]], "relaxed_in": "r²SCAN", "starting_structure": "a calculated one from the Materials Project"}, "values": {"bulk_modulus_GPa": 62.8, "shear_modulus_GPa": 39.6, "young_modulus_GPa": 98.1, "poisson_ratio": 0.24, "elastically_stable": true, "elastic_constants_GPa": {"C11": 81.0, "C12": 39.7, "C13": 38.0, "C22": 144, "C23": 33.4, "C33": 133, "C44": 67.6, "C55": 29.6, "C66": 31.1}, "density_g_per_cm3": 6.19, "hydrostatic_bulk_modulus_GPa": 61.1, "bulk_modulus_bounds_GPa": [61.1, 64.5], "shear_modulus_bounds_GPa": [37.0, 42.2], "universal_anisotropy_index": 0.76, "bulk_over_shear_modulus": 1.59, "young_moduli_along_x_y_z_GPa": [63.5, 123, 114], "linear_compressibilities_along_x_y_z_per_TPa": [8.64, 3.59, 4.14], "longitudinal_sound_speed_km_per_s": 4.32, "transverse_sound_speed_km_per_s": 2.53, "mean_sound_speed_km_per_s": 2.8, "debye_temperature_K": 334, "minimum_lattice_thermal_conductivity_W_per_m_K": 0.84}, "ground_state": {"method": "r²SCAN", "program": "dft", "energy_above_hull_meV_per_atom": 0, "magnetic_order": "none"}, "notes_on_the_results": {"notes": ["The remaining notes are on the crystal's structure and ground state.", "Without spin–orbit coupling, a wide gap in r²SCAN of an oxide of Bi is typically within about 10% of the measured edge of absorption."]}, "run_times": {"this_property": ["r²SCAN relaxation in a fixed cell for the elastic constants, 3 runs (22 atoms, 60 k-points): from 5 s to 5 s (both of those: 7 steps) on one H100 GPU, summing to 15 s.", "r²SCAN relaxation in a fixed cell for the elastic constants, 3 runs (22 atoms, 60 k-points): from 68 s to 2.0 min (both of those: 6 steps) on 4 vCPUs, summing to 4.5 min.", "r²SCAN relaxation in a fixed cell for the elastic constants (22 atoms, 60 k-points, 4 steps): 52 s on 16 vCPUs (Intel Xeon).", "Together these used 32 vCPU-minutes and 15 s of an H100."]}}